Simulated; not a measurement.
{"formula": "LaSc2Zn", "space_group": "Immm", "property": "a calculation that gave no result", "of": {"calculation": "magnetocrystalline anisotropy", "settings": {"functional": "r2SCAN", "self-consistent": false}}, "method": {"name": "magnetocrystalline anisotropy, for the crystal as relaxed in r²SCAN", "program": "dft"}, "caution": "The crystal's structure or ground state is in some doubt; see the notes after the results.", "structure": {"cell": {"a": 3.465, "b": 5.421, "c": 10.762}, "sites": [["La", "2a", 0, 0, 0], ["Sc", "4j", 0.5, 0, 0.2887], ["Zn", "2c", 0.5, 0.5, 0]], "relaxed_in": "r²SCAN", "starting_structure": "a calculated one from the Alexandria database"}, "ground_state": {"method": "r²SCAN", "program": "dft", "energy_above_hull_meV_per_atom": 92, "magnetic_order": "antiferromagnetic"}, "notes_on_the_results": {"notes": ["The anisotropy is not settled, since the spins' response to spin–orbit coupling could not be solved.", "The remaining notes are on the crystal's structure and ground state.", "Only some starts reach its moments, and DFT often gives such a metal moments that the real one lacks, so this one's may not be real."]}, "run_times": {"this_calculation": ["r²SCAN single point with force-theorem magnetic anisotropy, stopped by an error (8 atoms, 216 k-points, spin-polarised): 63 s on 16 vCPUs (Intel Xeon)."]}}